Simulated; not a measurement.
{"formula": "Rb3La2AcTe6", "space_group": "C2/m", "property": "electric field gradients and quadrupole couplings", "method": {"name": "r²SCAN+rVV10", "program": "dft", "known_error": "In our tests on 74 crystals, 83 quadrupole couplings of various elements lay typically 10% from the measured ones, and within 25% four times in five, though small ones can be far off."}, "notes": ["The gradients are for atoms at rest. Vzz is the tensor's principal value of largest size. A coupling is the size of eQVzz/h, for the isotope's tabulated quadrupole moment Q (Stone, IAEA, INDC(NDS)-0833, 2021). A site's number counts its element's sites in the structure's order.", "Spin–orbit coupling is left out, which can move the gradients at and beside Te. In our tests it moved some heavy elements' by next to nothing, and Bi's in Bi₂Se₃ by over half.", "We haven't compared a gradient at Ac with measurement, so the known error doesn't cover it.", "The remaining notes are on the crystal's structure and ground state.", "The gap in r²SCAN+rVV10 is typically 20 to 30% too narrow, by our tests.", "With spin–orbit coupling a gap in r²SCAN+rVV10 is usually too narrow, so it needn't be nearer the real one than the gap without."], "values": {"sites": {"Rb1": {"Vzz_1e21_V_per_m2": -2.39, "asymmetry": 0.02, "isotope": "87Rb", "quadrupole_coupling_size_MHz": 7.7, "highest_NQR_line_MHz": 3.85}, "Rb2": {"Vzz_1e21_V_per_m2": -2.31, "asymmetry": 0.05, "isotope": "87Rb", "quadrupole_coupling_size_MHz": 7.45, "highest_NQR_line_MHz": 3.72}, "La": {"Vzz_1e21_V_per_m2": 1.69, "asymmetry": 0.01, "Vzz_axis": "at 56° to its shortest bond (to Te)", "isotope": "139La", "quadrupole_coupling_size_MHz": 8.4, "highest_NQR_line_MHz": 1.8}, "Ac": {"Vzz_1e21_V_per_m2": 6.09, "asymmetry": 0.02}, "Te1": {"Vzz_1e21_V_per_m2": -1.05, "asymmetry": 0.5}, "Te2": {"Vzz_1e21_V_per_m2": -0.98, "asymmetry": 0.52}}}, "structure": {"cell": {"a": 8.24, "b": 14.273, "c": 8.861, "beta": 108.07}, "sites": [["Rb", "2a", 0, 0, 0], ["Rb", "4g", 0, 0.3351, 0], ["La", "4h", 0, 0.1669, 0.5], ["Ac", "2d", 0, 0.5, 0.5], ["Te", "4i", 0.23, 0, 0.7118], ["Te", "8j", 0.2412, 0.3298, 0.7125]], "relaxed_in": "r²SCAN+rVV10", "starting_structure": "a calculated one from the Alexandria database"}, "ground_state": {"method": "r²SCAN+rVV10", "program": "dft", "energy_above_hull_meV_per_atom": 2, "magnetic_order": "none"}, "run_times": {"this_property": ["r²SCAN+rVV10 single point with electric field gradients (12 atoms, 100 k-points): 14 s on 16 vCPUs (AMD EPYC)."]}}